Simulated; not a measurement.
{"formula": "Pd2Ag5Al", "space_group": "Pbam", "property": "barrier to an atom's migration", "of": {"atom": "Ag", "mechanism": "vacancy", "path": "the easiest that leads in all three directions"}, "method": {"name": "r²SCAN in a supercell, on paths from nudged elastic bands in the learned potential PET-MAD", "program": "The DFT code, with UPET 0.3.1 and ASE 3.30 for the paths", "known_error": "For vacancies in eight pure metals in our tests, plain r²SCAN missed measured barriers by 0.12 eV on average."}, "notes": ["The barrier is the least energy, above the lowest form of one isolated vacancy, at which the hops that were found join into one network in three directions. The energy to make the vacancy, its binding to other defects, and zero-point motion are left out.", "The supercell has 64 atoms and repeats every 9.8 Å, with the crystal's lattice held. The vacancy is neutral, since the crystal is a metal.", "The potential's own figures, the neighbours at the saddle and the size corrections come from structures that the learned potential PET-MAD relaxed and DFT didn't. The potential was trained on r²SCAN.", "Each energy has its own size correction, for the strain between the defect and its periodic copies, which the potential finds in a cell of 256 atoms.", "An element's sites are numbered in the order in which the structure lists them.", "The search follows a limited number of forms and hops, and can miss a lower path.", "Fixed settings of the search for hops, unless a run says otherwise: BFGS relaxes the defect's forms to 0.015 eV/Å or for 150 steps, whichever comes first. Each hop is first relaxed halfway along, in up to 5 of the roomiest ways past the atoms in between. Only hops that may bear on a barrier, and a few more, get a band, by one of those ways. Another way gets one only if its middle lies below that band's top, so a lower way can be missed. A band starts with 5 to 9 images between its ends, and has springs of 1 eV/Å² and the improved tangent. FIRE moves it to 0.3 eV/Å or for 25 steps, and then, with its top image climbing and looser limits for the others, to 0.04 eV/Å or for 80 steps. A band that passes a resting place is split there. A top image that hasn't settled is then moved on its own, by BFGS. A hop is given up if its ends relax to other places, if over 0.12 eV/Å is left on its top image, or if an atom jumps over 2.2 Å between images. In a larger cell BFGS relaxes each form and saddle to 0.01 eV/Å or for 110 steps, with a saddle kept from moving along its unstable mode, or along its band if none is found. It counts as lost there if its fastest atom's distance to one of its 4 nearest neighbours changes by over 0.3 Å. Any band still running 120 minutes into the search is stopped, and so is any relaxation at 180 minutes.", "Fixed settings of the denser bands in PET-MAD: up to 12 hops that still have no saddle, and may decide the easiest path or the barrier that was asked for, get such bands from two starts, and keep the lower. Those have 7 to 35 images between their ends, whatever number the run has set, and springs of 5 eV/Å². FIRE moves them whole for up to 250 steps, and only then do their top images climb, by BFGS. They are given up 220 minutes into the search, and in this potential the search's other two limits on time are 180 minutes longer than usual.", "Fixed settings of DFT's correction of a hop: it takes up to 10 quasi-Newton steps, which start from the potential's force constants and move no atom over 0.2 Å. They end once the next is predicted to change the energy by under 0.02 eV, or 0.06 after the last that is allowed, and that change is added. A saddle whose first forces reach 0.15 eV/Å (rms) is also tested by a step off it, if any step is left."], "structure": {"cell": {"a": 5.719, "b": 11.356, "c": 4.002}, "sites": [["Pd", "4g", 0.1885, 0.3948, 0], ["Ag", "2b", 0, 0, 0.5], ["Ag", "4g", 0.1997, 0.1351, 0], ["Ag", "4h", 0.0536, 0.7486, 0.5], ["Al", "2d", 0, 0.5, 0.5]], "relaxed_in": "r²SCAN", "starting_structure": "a guess, made by putting other elements into a known structure and scaling its cell"}, "values": {"barrier_in_all_three_directions_eV": 0.55, "hops_calculated_in_DFT": [{"between": "Ag2 and Ag3", "length_Å": 2.8, "saddle_above_the_lowest_form_eV": 0.55}], "energy_above_the_lowest_form_eV": {"Ag1": 0.0, "Ag2": 0.03, "Ag3": 0.05}, "neighbours_of_the_moving_atom": {"at_the_limiting_saddle": "4 Ag at 2.65 to 2.96 Å and 2 Pd at 2.71 Å", "nearest_other_atom_there": "Ag at 3.12 Å", "nearest_Ag_there_had_they_not_moved": "2.54 to 3.03 Å", "nearest_Ag_when_it_is_on_its_lattice_site": "7 at 2.77 to 2.87 Å"}, "size_correction_in_the_barrier_eV": -0.01, "by_the_learned_potential_alone": {"barrier_in_all_three_directions_eV": 0.54, "energies_along_the_limiting_hop_without_size_correction_eV": [0.0, 0.16, 0.44, 0.54, 0.41, 0.18, 0.04], "limiting_hop_bows_by_Å": 0.1}}, "ground_state": {"method": "r²SCAN", "program": "dft", "energy_above_hull_meV_per_atom": 100, "magnetic_order": "none"}, "notes_on_the_results": {"notes": ["As the potential relaxes it, without DFT, the vacancy is lowest at Ag2. It is 0.02 eV higher at Ag1 and 0.06 eV higher at Ag3.", "For the lowest vacancy, the limiting saddle and the other forms, DFT's energy is that of a structure which the potential relaxed and DFT didn't, since DFT's forces on it were already small. The path also needs 2 other kinds of hop, with lower saddles, which this calculation left to the potential. Only hops between Ag's own sites were tried, though in an alloy a path through another element's may be lower.", "On the potential's vacancy and saddle, r²SCAN found forces of 0.03 eV/Å (rms), for which the change from relaxing, under 0.02 eV, was only estimated.", "Of 11 candidate hops, the potential has a finished band for 5. With no correction for the cell's size, it has the limiting hop's top at 0.54 eV. The lowest hops that this calculation left to the potential are one from Ag2 to Ag3, of 2.77 Å, with its top at 0.28 eV; one from Ag1 to Ag2, of 2.77 Å, at 0.29 eV; one from Ag3 to Ag3, of 2.86 Å along a, at 0.67 eV. Those with no finished band include one from Ag2 to Ag2, of 3.87 Å along ⟨210⟩, whose roughly relaxed middle lies at 2.27 eV.", "The easiest path, which crosses the crystal along c, takes 0.33 eV, by a calculation that rests partly on structures which only the potential relaxed.", "In the supercell the potential has 0.29 eV for the saddle that limits its own easiest path, and on the same structures, with no atom moved, a second potential, PET-OMat, has 0.31 eV."]}, "run_times": {"this_property": ["The learned potential PET-MAD, relaxations and nudged elastic bands for a vacancy's hops, then single points of the smaller cell in PET-OMat (63 atoms, at least 5 paths, minima and saddles relaxed again with 255 atoms): 1.9 min on 16 vCPUs (AMD EPYC).", "The learned potential PET-MAD, finite-difference Hessian to precondition DFT's steps, 4 runs (63 atoms): 56 to 62 s each on 4 vCPUs (AMD EPYC), summing to 4.0 min.", "r²SCAN single point, 4 runs (63 atoms, 60 k-points): 79 s to 3.8 min each on 16 vCPUs, summing to 8.7 min.", "Together these used 3.1 vCPU-hours."]}}